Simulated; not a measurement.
{"material": "amorphous W₄₀Pb₃₆Te₂₄ oxide", "nominal_atomic_percent": {"O": 67.11, "Pb": 11.84, "Te": 7.89, "W": 13.16}, "how_its_cells_were_made": "The learned potential PET-MAD-S 1.6 cooled 6 melts of about 101 atoms (starting temperature 3800 to 4400 K) at 84 to 97 K/ps, with its pressure corrected to DFT's, to 45% of their starting temperature, and then to 300 K in a few ps. VASP, in r²SCAN+rVV10 without spin, then relaxed each glass's atoms and volume at 0 K. Springs kept the hot anions from pairing. So fast a quench leaves more disorder than a real glass has, and the composition may really crystallise or unmix.", "cell": "Number 1 of 6. One cell's values scatter about the glass's.", "atoms_in_the_cell": {"O": 67, "Pb": 12, "Te": 8, "W": 13}, "structure": {"method": "A learned potential's quench, last relaxed in r²SCAN+rVV10 by our DFT code.", "cubic_cell_side_angstrom": 11.762, "positions_angstrom": {"O": [[9.65, 10.76, 11.48], [4.52, 2.3, 9.64], [8.75, 11.27, 8.51], [9.55, 11.07, 2.79], [2.57, 7.09, 10.45], [2.42, 3.35, 7.63], [4.52, 4.1, 0.21], [11.63, 11.07, 9.42], [5.24, 1.59, 0.37], [5.87, 2.46, 3.74], [7.36, 3.79, 10.92], [7.26, 0.35, 1.03], [3.46, 9.58, 7.98], [3.85, 0.86, 2.86], [0.6, 7.01, 1.49], [6.5, 8.65, 8.1], [0.6, 1.89, 3.13], [9.28, 7.95, 7.46], [7.92, 9.53, 1.41], [7.8, 9.79, 6.24], [5.63, 11.01, 10.74], [7.38, 8.45, 10.71], [0.3, 8.49, 11.11], [0.37, 8.09, 8.66], [4.62, 2.65, 6.1], [5.45, 8.1, 0.69], [6.73, 10.7, 3.84], [1.18, 1.47, 0.41], [7.6, 6.14, 0.65], [10.87, 5.19, 3.06], [5.7, 5.86, 10.0], [2.35, 1.29, 5.26], [7.37, 6.02, 7.81], [1.61, 1.46, 9.5], [0.79, 5.37, 4.82], [9.78, 2.85, 4.1], [8.16, 0.92, 6.1], [1.08, 5.62, 8.55], [6.08, 0.07, 7.87], [5.56, 5.4, 5.22], [1.89, 7.85, 6.11], [5.07, 9.11, 5.5], [9.81, 5.1, 5.82], [7.8, 4.94, 3.6], [3.3, 3.47, 3.88], [1.83, 9.43, 1.66], [6.72, 3.59, 8.4], [2.73, 6.72, 3.41], [4.81, 0.19, 5.24], [11.43, 5.88, 10.82], [10.81, 1.79, 10.44], [1.61, 4.68, 2.07], [4.25, 7.07, 7.12], [8.81, 5.82, 9.95], [9.6, 7.63, 0.38], [3.24, 11.42, 0.21], [2.31, 4.07, 10.38], [5.38, 5.48, 2.49], [0.29, 7.96, 3.89], [0.45, 10.99, 0.24], [0.2, 3.1, 5.62], [6.94, 7.64, 2.87], [11.6, 9.59, 6.16], [9.71, 1.41, 1.16], [2.72, 9.91, 5.13], [0.54, 10.81, 3.82], [7.33, 7.27, 5.33]], "Pb": [[6.48, 3.63, 1.38], [3.2, 4.87, 5.89], [11.5, 3.01, 1.33], [6.76, 3.58, 6.09], [9.99, 9.43, 9.59], [8.46, 9.14, 3.84], [3.6, 1.15, 7.56], [11.47, 7.01, 6.72], [7.96, 1.19, 3.81], [5.02, 8.75, 9.88], [3.73, 6.22, 0.91], [6.66, 1.42, 9.91]], "Te": [[5.22, 11.47, 0.73], [1.15, 3.68, 8.92], [0.52, 1.31, 4.88], [3.55, 2.65, 11.22], [4.87, 10.45, 4.12], [0.08, 8.83, 1.19], [9.52, 5.81, 11.74], [1.81, 11.57, 1.49]], "W": [[1.14, 6.05, 3.08], [10.75, 4.24, 4.64], [0.33, 0.63, 10.49], [8.99, 11.55, 1.14], [3.54, 8.57, 6.56], [7.64, 11.33, 7.15], [4.18, 2.0, 4.24], [7.58, 7.66, 7.09], [7.24, 8.03, 0.65], [6.5, 6.07, 3.79], [7.09, 4.94, 9.55], [0.88, 7.0, 9.97], [0.93, 9.39, 4.82]]}}, "density": {"method": "The volume that VASP's r²SCAN+rVV10 gave after the learned potential's quench.", "known_error": "It was 4% from the measured density (root mean square) in 45 oxide glasses and dense films.", "g_per_cm3": 7.11}, "thermal_conductivity": {"method": "Calculated by the harmonic theory of Allen and Feldman, in r²SCAN+rVV10 without spin, by our plane-wave PAW DFT code. That relaxed the cell's atoms again at its volume, to 0.003 eV/Å, and found its force constants by perturbation theory, at 500 eV and Γ. They were interpolated to 4×4×4 wavevectors, with the long-ranged forces of the Born charges. A mode's diffusivity sums its couplings to the others by the heat flux, and we gave that sum's delta function a Gaussian's standard deviation of 0.88 meV, which is four spacings of the lower half of the modes. The modes have Bose–Einstein statistics, and the structure is frozen at every temperature. Anharmonicity, the long free paths of sound waves, any electrons' heat and a film's interfaces are left out.", "known_error": "It usually reads low, and it failed its check on films. For about 55 bulk oxide glasses at room temperature, it gave a median 0.8 of the measured value, and 0.65 to 1.1 for eight in ten. About a quarter of those were measured as diffusivities, which we multiplied by our own heat capacities. For 19 oxide and nitride films the median was 0.8 too, but that range was 0.5 to 1.6, and it predicted the changes between one laboratory's films no better than assuming none. In–Zn and In–Ga–Zn oxides read 0.45 to 0.75, and no oxide of Hf or Zr could be checked. Other temperatures are nearly unchecked, and the cold values can be much lower still, as Si₃N₄'s was at 100 K.", "cautions": ["Some of these results are doubtful; see the notes after them."], "at_300_k_w_per_m_k": 0.409, "along_x_y_and_z_at_300_k_w_per_m_k": [0.377, 0.443, 0.408], "by_temperature_w_per_m_k": {"100 K": 0.261, "150 K": 0.318, "200 K": 0.358, "250 K": 0.387, "300 K": 0.409, "400 K": 0.439, "500 K": 0.457, "600 K": 0.469}, "notes_on_the_results": {"cautions": ["In this cell, some interpolated modes away from Γ are imaginary, and are left out."]}}, "dielectric_response": {"method": "Perturbation theory in r²SCAN+rVV10 by our DFT code, on a shifted 2×2×2 mesh, with the ions' part from the harmonic modes at Γ. One soft mode can dominate that part in a cell.", "known_error": "These weren't themselves checked against measurements. In 356 oxide cells both constants were a median 2% above those of a method in VASP, whose static constant erred by about 25% against measured oxides. That one was 1.6 to 1.8 times too high for five of nine films with much La or Zr, and only 0.4 to 0.6 of the four highest measured constants, those of Nb₂O₅, SrTa₂O₆, LaLuO₃ and a bismuth borate.", "electronic_dielectric_constant": 4.28, "static_dielectric_constant": 21.6, "mean_born_charges_e": {"O": -2.13, "Pb": 3.45, "Te": 4.18, "W": 5.25}}, "run_times": ["r²SCAN+rVV10 relaxation, perturbation theory with a field and Allen–Feldman sums in our DFT code (100 atoms): 711 s on 16 vCPUs (AMD EPYC)."]}